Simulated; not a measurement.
{"formula": "Ca2Co5C4", "space_group": "Fmmm", "property": "plasma frequency and Fermi velocity", "method": {"name": "r²SCAN", "program": "The DFT code and BoltzTraP2 26.3.1", "known_error": "In our tests on 28 metals, its plasma frequencies missed the measured ones by 13% in the median and were mostly too high, most of all in the magnets Fe and FeSn, at 1.7 and 2.6 times the measured."}, "notes": ["BoltzTraP2 interpolated the bands from 343 irreducible k-points. The sums over the Fermi surface are at 300 K, without spin–orbit coupling. The plasma frequency is Drude's, unscreened. All electrons are taken to have one mean free path λ, which isn't calculated. Correlations that make electrons heavier are left out.", "These are the figures of the magnetic order that is given, and can change much with that order.", "The remaining notes are on the crystal's structure and ground state.", "r²SCAN puts the magnetic metals Cr, Fe and Co too low in energy beside many of their compounds, so one that has been made can seem unstable, most of all where that element is among its competing phases.", "r²SCAN can give a metal moments that are too large, or that the real one lacks, and can choose the wrong order."], "caution": "The crystal's structure or ground state is in some doubt; see the notes after the results.", "structure": {"cell": {"a": 4.975, "b": 9.499, "c": 9.923}, "sites": [["Ca", "8i", 0, 0, 0.3475], ["Co", "4a", 0, 0, 0], ["Co", "8e", 0.25, 0.25, 0], ["Co", "8f", 0.25, 0.25, 0.25], ["C", "16m", 0, 0.1598, 0.1295]], "relaxed_in": "r²SCAN", "starting_structure": "a calculated one, made by putting other elements into a structure from the Materials Project or the Crystallography Open Database and relaxing it with the learned potential PET-OMat"}, "values": {"plasma_frequency_eV": 3.14, "rms_fermi_velocity_1e5_m_per_s": 3.19, "resistivity_times_mean_free_path_1e-16_ohm_m2": 17.0, "lowest_plasma_frequency_eV": 2.34, "highest_plasma_frequency_eV": 3.8, "resistivity_times_mean_free_path_along_best_axis_1e-16_ohm_m2": 11.4, "resistivity_times_mean_free_path_along_worst_axis_1e-16_ohm_m2": 27.2, "spin_polarisation_of_current_percent": 7}, "ground_state": {"method": "r²SCAN", "program": "dft", "energy_above_hull_meV_per_atom": 175, "magnetic_order": "ferrimagnetic", "kind_of_order_is_decided_in_this_method": false}, "notes_on_the_results": {"notes": ["The plasma frequency is 3.80 eV along a, 3.11 along b and 2.34 along c, with a root mean square of 3.14.", "The resistivity times λ is 11.4 × 10⁻¹⁶ Ω m² along a, 19.4 along b and 27.2 along c, with a harmonic mean of 17.0.", "The mean plasma frequency is 2.29 eV for the majority spin and 2.14 eV for the minority spin, which add in squares. In these sums the two spins have 0.22 and 0.18 states per eV and atom, with root-mean-square velocities of 3.14 and 3.24 × 10⁵ m/s. With one relaxation time, the current's spin polarisation is 7%, in favour of the majority spin.", "The remaining notes are on the crystal's structure and ground state.", "The magnetic order is undecided, since the lowest states are too close to rank with confidence."]}, "run_times": {"this_property": ["r²SCAN single point with band energies, 3 runs (11 atoms, 720 k-points, spin-polarised): from 21 s (bands at 115 k-points) to 32 s (bands at 320 k-points) on 16 vCPUs (AMD EPYC), summing to 83 s.", "BoltzTraP2, band interpolation and Boltzmann transport, 2 runs (11 atoms, 11 bands): 4 s (115 irreducible k-points) and 5 s (343 irreducible k-points) on 4 vCPUs (AMD EPYC).", "Together these used 23 vCPU-minutes."]}}